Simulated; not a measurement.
{"formula": "Na2FeIO6", "space_group": "P2_1/c", "property": "magnetic ground state among collinear orders", "method": {"name": "r²SCAN", "program": "dft", "known_error": "On insulators without a U in our tests, it told rightly whether a magnet has a net moment or is an antiferromagnet in 124 of 135, missed measured ordered moments by 0.4 μB on average, and gave an order to 9 of 22 that really have none. Its competing phases and elements may have used any of our builds. Put on one zero, their energies agreed within 0.13 meV per atom in nine of ten, but about one magnetic run in fifty ended in another state."}, "notes": ["The moments are spins alone, and a site's is that within a sphere whose radius is about 0.4 of its atom's shortest bond.", "A label such as O1 counts that element's sites, in the structure's order.", "The values with spin–orbit coupling rest on a further run, with no atom moved and the spins started along c. All the others leave it out."], "caution": "Some of these results are doubtful; see the notes after them.", "structure": {"cell": {"a": 5.341, "b": 5.39, "c": 9.271, "beta": 125.14}, "sites": [["Na", "4e", 0.2428, 0.035, 0.7497], ["Fe", "2a", 0, 0, 0], ["I", "2d", 0.5, 0, 0.5], ["O", "4e", 0.1786, 0.2021, 0.4612], ["O", "4e", 0.2624, 0.7173, 0.4607], ["O", "4e", 0.3336, 0.016, 0.2578]], "relaxed_in": "r²SCAN", "starting_structure": "a calculated one from the Alexandria database"}, "values": {"magnetic_order": "antiferromagnetic", "kind_of_order_is_decided_in_this_method": true, "net_moment_μB_per_formula_unit": 0.0, "site_moments_μB": {"Fe": [3.87, -3.87], "O1": [0.08, -0.08], "O2": [0.08, -0.08], "O3": [0.05, -0.05]}, "with_spin_orbit": {"sizes_of_spin_moments_μB": {"Fe": 3.87}}, "without_it_on_the_same_k_points": {"sizes_of_spin_moments_μB": {"Fe": 3.87}}, "list_of_orders": [{"order": "spins opposed in all of the Fe–Fe pairs at 5.34 Å, half at 5.37 Å and all at 5.39 Å", "energy_meV_per_magnetic_atom": -59}, {"order": "the ground state's order (spins opposed in none of the Fe–Fe pairs at 5.34 Å, all at 5.37 Å and none at 5.39 Å)", "energy_meV_per_magnetic_atom": -59}, {"order": "spins opposed in none of the Fe–Fe pairs at 5.34 Å, half at 5.37 Å and all at 5.39 Å", "energy_meV_per_magnetic_atom": -44}, {"order": "spins opposed in all of the Fe–Fe pairs at 5.34 Å, half at 5.37 Å and none at 5.39 Å", "energy_meV_per_magnetic_atom": -40}, {"order": "parallel spins", "energy_meV_per_magnetic_atom": 0}]}, "ground_state": {"method": "r²SCAN", "program": "dft", "energy_above_hull_meV_per_atom": 12}, "notes_on_the_results": {"notes": ["By their coarse meshes of k-points, the list's energies can be several meV off.", "Spins are parallel out to 5.34 Å, and opposed in all of the Fe–Fe pairs at 5.36 Å and in none at 5.39 Å. The spins form alternating (001) layers, 3.8 Å apart.", "This is the lowest state found from nine collinear starts. The list's distances and energies, per Fe, are from rougher runs with fewer k-points, on the structure relaxed from parallel spins. With the two compared states relaxed and with the full k-points, this state lies 61 meV per Fe below parallel spins. The order that is lowest in the list has no final run to set against this one, so the pattern of the opposed spins is in doubt. The list leaves out further states, from −29 up.", "Without a U, the gap in r²SCAN of a compound with moments on an open d shell can be several times too narrow."]}}